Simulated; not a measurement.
{"formula": "MgB2", "space_group": "P6/mmm", "property": "sound speeds, the Debye temperature, and rough estimates of the thermal conductivity", "method": {"name": "Christoffel's equation for sound, starting from the crystal as relaxed in rev-vdW-DF2", "program": "VASP 6.6.1", "run_in": "rev-vdW-DF2", "by_quantity": ["Debye temperature, longitudinal speed of sound, transverse speed of sound: rev-vdW-DF2, from the elastic constants"], "in_general": "The elastic constants, from strained cells in the ground state's own method, give the speeds and the Debye temperature. Cahill's model gives the conductivity of a glass, and Slack's formula a rough one for the crystal, with no scattering calculated and the anharmonicity guessed from Poisson's ratio. In our test on 51 measured crystals, with r²SCAN's elastic constants, Slack's was typically off by a factor of 2.6, either way. The ground state's own program gives the stresses. Our own scripts fit the elastic constants to them, and apply the published formulas."}, "structure": {"cell": {"a": 3.072, "c": 3.506}, "sites": [["Mg", "1a", 0, 0, 0], ["B", "2d", "1/3", "2/3", 0.5]], "relaxed_in": "rev-vdW-DF2", "starting_structure": "a measured one from the Crystallography Open Database"}, "values": {"longitudinal_sound_speed_of_a_polycrystal_in_km/s": 10.78, "shear_sound_speed_of_a_polycrystal_in_km/s": 6.71, "Debye_mean_of_the_sound_speeds_in_km/s": 7.21, "highest_sound_speed_in_any_direction_in_km/s": 12.64, "lowest_sound_speed_in_any_direction_in_km/s": 5.2, "acoustic_impedance_of_a_polycrystal_in_MRayl": 28.7, "Debye_temperature_from_the_elastic_constants_in_K": 1012, "least_lattice_thermal_conductivity_at_300_K_by_Cahill's_model_in_W/(m_K)": 1.74, "lattice_thermal_conductivity_at_300_K_by_Slack's_formula_in_W/(m_K)": null}, "notes_on_the_results": {"notes": ["Sound, from the elastic constants by VASP's rev-vdW-DF2: in a polycrystal 10.78 km/s lengthwise and 6.71 in shear, from a bulk modulus of 149 GPa, a shear modulus of 120 GPa and a density of 2.66 g/cm³. Its acoustic impedance is 28.7 MRayl.", "The three waves' speeds in km/s are 12.64, 8.31 and 5.20 along a; 9.98, 5.20 and 5.20 along c. Over all directions they range from 5.20 to 12.64.", "Debye temperature: 1012 K, from a mean speed of 7.21 km/s, which is over the single crystal's directions and weights the slowest waves most.", "Cahill's model gives 1.74 W/(m K) at 300 K for the conductivity that its lattice would have as a glass, which is roughly the least that it could have.", "In rev-vdW-DF2 it is a metal, whose electrons carry and scatter heat, so Slack's estimate is left out."]}, "run_times": {"this_calculation": ["The learned potential PET-OMat, finite-difference Hessian to precondition DFT's relaxation, 4 runs (3 atoms): 1 to 11 s each on 4 vCPUs (AMD EPYC), summing to 19 s.", "VASP, rev-vdW-DF2 relaxation in a fixed cell for the elastic constants, 4 runs (3 atoms, 12,096 k-points): from 29 s (1 step) to 6.5 min (4 steps) on 16 vCPUs (AMD EPYC), summing to 11 min.", "Together these used 2.9 vCPU-hours."]}}